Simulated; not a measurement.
{"material": "amorphous In₅₅Zn₄₅ oxide", "family": "amorphous oxide semiconductors", "design": {"base": "In", "second": "Zn", "second_percent": 45, "third": null, "third_percent": 0, "fourth": null, "fourth_percent": 0}, "nominal_atomic_percent": {"In": 24.18, "O": 56.04, "Zn": 19.78}, "method": "One cell of this glass, which learned potentials quenched from the melt and DFT then relaxed. One cell's values scatter about the glass's. Springs kept the hot anions from pairing. So fast a quench leaves more disorder than a real glass has, and the composition may really crystallise or unmix. VASP then calculated the cells in r²SCAN+rVV10 at one k-point, without spin. A cell counts as relaxed if no force is over 0.15 eV/Å. A learned potential proposes how the ions follow a strain or a field, and directions in which it slides are pinned. That can leave one cell's modulus a fifth too high. The moduli are Voigt's averages, an upper bound. Neighbours are counted within 1.32 times the cation's usual distance to its three nearest anions, and their means are over the cations. The mean bond length averages each kind of bond's median. The formation energy is from the elements' crystals and molecules, whose runs had their own cutoff and k-meshes, with no correction. The electrons' responses are plain r²SCAN's. The spectrum is of independent electrons on a finer mesh, with the empty bands raised by HSE06's shift. Tauc's line is fitted where α is 30,000 to 200,000 per cm, and no gap is given where it ends well below the cells' lowest transitions. The index is at 633 nm, from ε∞ in a finite field, with that spectrum's dispersion.", "check_against_measurements": {"summary": "Against measurements on dense films and bulk glasses of oxides and oxynitrides, this method's mean error, and its root-mean-square error in a change, were: density 1% low and 5% (45 cases); Young's modulus 18% low and 21% (29 cases); index 1% high and 3% (34 cases); dielectric constant κ 3% low and 37% (76 cases); Tauc gap 13% low and 23% (31 cases, and 1 with no value). Over amorphous materials of all sorts, they were 1% high and 2% for 50 bond lengths, and 1% high and 13% for 53 coordination numbers. No formation energy or thermal conductivity was compared.", "properties": {"density": {"bar": "met", "least_change_taken_as_resolved": "12%"}, "Young's modulus": {"bar": "missed, with an error in a change of 21% (23% among films), against a bar of 11% and 64% for predicting no change", "least_change_taken_as_resolved": "26%"}, "refractive index": {"bar": "missed, with an error in a change of 4.1% among films, against a bar of 3.5% and 19% for predicting no change", "least_change_taken_as_resolved": "7%"}, "dielectric constant κ": {"bar": "missed, with an error in a change of 37% (45% among films), against a bar of 15% and 90% for predicting no change", "least_change_taken_as_resolved": "57%"}, "mean bond length": {"bar": "missed, with an error in a change of 2.7% among films, against a bar of 2% and 22% for predicting no change", "least_change_taken_as_resolved": "4%"}, "mean coordination number": {"bar": "missed, with an error in a change of 13% (15% among films), against a bar of 10% and 69% for predicting no change", "least_change_taken_as_resolved": "17%"}}}, "atoms_in_the_cell": {"In": 24, "O": 56, "Zn": 20}, "density_g_per_cm3": 6.344, "youngs_modulus_gpa": 88.904, "mean_coordination": 4.841, "mean_bond_length_angstrom": 2.084, "formation_energy_ev_per_atom": -1.657, "static_dielectric_constant": 13.667, "bulk_modulus_gpa": 92.355, "shear_modulus_gpa": 33.184, "hse06_gap_between_levels_at_gamma_ev": 1.862, "failures": [], "structure_from_the_learned_potential": {"cubic_cell_side_angstrom": 10.949, "positions_angstrom": {"In": [[4.579, 9.788, 9.998], [8.588, 6.082, 2.742], [0.015, 5.73, 7.028], [8.003, 3.199, 6.443], [6.66, 9.077, 2.36], [2.612, 1.508, 4.358], [1.816, 8.363, 5.691], [7.982, 3.331, 1.533], [9.77, 1.963, 8.604], [8.665, 8.385, 5.426], [9.597, 0.584, 3.658], [6.512, 7.207, 8.155], [9.029, 4.98, 9.658], [6.174, 6.171, 0.264], [6.437, 0.641, 4.608], [0.235, 0.096, 6.338], [3.09, 4.109, 1.518], [1.258, 10.271, 9.322], [3.125, 7.321, 8.455], [0.755, 5.914, 2.62], [5.316, 8.697, 5.555], [4.853, 1.099, 1.758], [7.345, 10.883, 7.565], [2.796, 2.021, 9.773]], "O": [[2.362, 10.618, 5.622], [4.867, 4.611, 0.381], [3.228, 0.198, 8.89], [7.604, 2.047, 8.213], [4.383, 8.862, 7.468], [3.579, 8.035, 4.523], [2.148, 3.461, 3.408], [5.729, 7.2, 2.051], [9.602, 7.244, 6.821], [1.019, 4.221, 0.871], [0.82, 9.288, 7.44], [5.798, 7.968, 10.053], [9.526, 3.048, 10.354], [2.177, 3.813, 8.945], [6.091, 3.752, 6.052], [5.441, 0.691, 6.538], [8.17, 5.303, 0.766], [10.526, 9.258, 9.957], [0.35, 1.525, 4.639], [10.149, 4.753, 3.335], [7.308, 4.389, 3.176], [5.276, 9.901, 3.809], [3.183, 2.665, 6.04], [4.738, 2.761, 8.938], [4.681, 5.929, 8.004], [10.734, 5.997, 9.148], [10.596, 10.296, 2.125], [7.181, 9.813, 5.758], [2.024, 8.89, 1.865], [7.925, 8.801, 8.299], [2.727, 8.804, 9.969], [9.546, 3.99, 7.555], [9.488, 1.893, 1.869], [4.39, 5.198, 4.485], [2.908, 0.395, 2.674], [10.172, 9.828, 4.876], [7.636, 0.003, 2.971], [6.305, 10.862, 9.433], [8.251, 1.708, 5.055], [6.523, 7.054, 6.062], [6.765, 1.826, 0.689], [2.815, 6.181, 10.201], [0.941, 4.278, 5.864], [8.031, 7.867, 3.551], [5.107, 2.01, 3.621], [3.549, 2.264, 0.714], [7.142, 5.605, 9.289], [1.111, 0.974, 10.823], [0.797, 1.458, 7.953], [9.452, 0.142, 7.616], [8.114, 9.488, 0.794], [1.932, 6.677, 6.924], [0.659, 7.327, 4.296], [10.268, 7.225, 1.798], [5.065, 10.113, 1.085], [2.756, 6.116, 2.116]], "Zn": [[6.293, 1.931, 9.719], [0.15, 8.758, 3.164], [8.185, 0.464, 1.135], [1.658, 3.049, 7.229], [4.205, 4.629, 9.438], [0.035, 2.528, 0.685], [3.501, 9.465, 3.008], [2.563, 7.556, 0.607], [9.998, 8.836, 0.757], [4.278, 6.684, 3.226], [4.879, 2.511, 7.026], [0.158, 3.399, 4.236], [1.2, 5.108, 10.085], [1.436, 10.811, 1.489], [9.963, 8.52, 8.281], [7.41, 9.277, 10.055], [5.262, 5.533, 6.199], [2.726, 4.465, 5.053], [5.735, 3.801, 4.039], [3.725, 10.748, 7.033]]}}, "structure_relaxed_by_dft": {"cubic_cell_side_angstrom": 10.908, "positions_angstrom": {"In": [[4.577, 9.748, 9.946], [8.531, 6.083, 2.736], [0.035, 5.685, 6.99], [7.993, 3.2, 6.432], [6.626, 9.063, 2.338], [2.615, 1.511, 4.335], [1.793, 8.303, 5.66], [7.983, 3.338, 1.529], [9.762, 1.952, 8.603], [8.627, 8.342, 5.426], [9.552, 0.56, 3.656], [6.491, 7.18, 8.115], [9.0, 4.973, 9.617], [6.156, 6.147, 0.262], [6.402, 0.653, 4.591], [0.253, 0.074, 6.319], [3.099, 4.102, 1.516], [1.249, 10.223, 9.288], [3.112, 7.297, 8.428], [0.741, 5.852, 2.6], [5.299, 8.672, 5.538], [4.835, 1.107, 1.729], [7.336, 10.854, 7.536], [2.75, 2.019, 9.715]], "O": [[2.361, 10.573, 5.593], [4.872, 4.576, 0.4], [3.222, 0.19, 8.87], [7.593, 2.056, 8.196], [4.386, 8.836, 7.461], [3.561, 8.003, 4.522], [2.131, 3.453, 3.374], [5.709, 7.183, 2.038], [9.549, 7.153, 6.784], [1.018, 4.234, 0.875], [0.836, 9.207, 7.42], [5.794, 7.938, 10.01], [9.497, 3.05, 10.339], [2.118, 3.812, 8.895], [6.088, 3.748, 6.021], [5.422, 0.698, 6.517], [8.149, 5.313, 0.748], [10.473, 9.222, 9.917], [0.351, 1.501, 4.631], [10.065, 4.702, 3.286], [7.256, 4.396, 3.149], [5.246, 9.873, 3.799], [3.174, 2.675, 6.007], [4.695, 2.756, 8.902], [4.665, 5.914, 7.967], [10.682, 6.051, 9.113], [10.536, 10.26, 2.131], [7.16, 9.789, 5.734], [1.981, 8.852, 1.895], [7.922, 8.752, 8.241], [2.715, 8.767, 9.95], [9.549, 3.969, 7.552], [9.467, 1.894, 1.888], [4.359, 5.18, 4.46], [2.887, 0.402, 2.652], [10.152, 9.758, 4.869], [7.588, 0.031, 2.951], [6.305, 10.823, 9.396], [8.228, 1.704, 5.047], [6.512, 7.029, 6.018], [6.748, 1.842, 0.688], [2.832, 6.144, 10.169], [0.908, 4.242, 5.805], [7.999, 7.876, 3.534], [5.047, 2.001, 3.607], [3.508, 2.254, 0.692], [7.108, 5.562, 9.23], [1.078, 0.97, 10.778], [0.832, 1.422, 7.948], [9.435, 0.163, 7.583], [8.09, 9.456, 0.791], [1.949, 6.61, 6.889], [0.636, 7.231, 4.299], [10.229, 7.188, 1.798], [5.037, 10.075, 1.074], [2.742, 6.103, 2.111]], "Zn": [[6.265, 1.946, 9.682], [0.152, 8.692, 3.157], [8.173, 0.474, 1.113], [1.634, 3.03, 7.176], [4.184, 4.618, 9.408], [0.05, 2.533, 0.719], [3.462, 9.448, 3.028], [2.564, 7.532, 0.625], [9.972, 8.805, 0.767], [4.257, 6.676, 3.212], [4.866, 2.525, 6.996], [0.121, 3.358, 4.187], [1.182, 5.123, 10.044], [1.41, 10.778, 1.489], [9.956, 8.373, 8.279], [7.424, 9.235, 10.002], [5.23, 5.511, 6.165], [2.691, 4.473, 5.023], [5.698, 3.784, 4.013], [3.71, 10.725, 7.011]]}}, "run_times": ["melt and quench on the learned potential PET-MAD-S 1.6, 6 runs (98 to 100 atoms): 5,509 to 9,706 s each on 4 vCPUs (AMD EPYC, Intel Xeon).", "r²SCAN+rVV10 relaxation in VASP, 6 runs (98 to 100 atoms): 1,051 to 4,420 s each on 16 vCPUs (AMD EPYC).", "r²SCAN response to a field in VASP, 4 runs (98 to 100 atoms): 3,193 to 4,821 s each on 16 vCPUs (AMD EPYC).", "r²SCAN+rVV10 force constants in VASP, 4 runs (98 to 100 atoms): 1,551 to 1,962 s each on 16 vCPUs (AMD EPYC, Intel Xeon).", "r²SCAN+rVV10 elastic constants in VASP, 6 runs (98 to 100 atoms): 2,269 to 5,732 s each on 16 vCPUs (AMD EPYC, Intel Xeon).", "HSE06 levels in VASP, 4 runs (98 to 100 atoms): 286 to 470 s each on 16 vCPUs (AMD EPYC).", "r²SCAN optical spectrum in VASP, 4 runs (98 to 100 atoms): 1,466 to 2,830 s each on 16 vCPUs (AMD EPYC)."]}